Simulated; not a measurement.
{"conductor": "Ta2Si (CuAl2 type)", "space_group": "I4/mcm (140)", "shape": "a free-standing wire along [001]", "atoms_in_the_bare_cut's_repeat": "Ta16Si8", "nominal_diameter_nm_at_r²SCAN's_lattice": 0.98, "series": ["The wires of Ta2Si (CuAl2 type) along [001]"], "about": "The ballistic conductance counts the channels that are open along the current, with the atoms at rest. It's the most that this perfect periodic structure could pass, with ideal contacts, and isn't a resistivity: a real line conducts far less once it's longer than a mean free path, and roughness can scatter its surface's states most.", "method": "Plane-wave PAW DFT in VASP, in r²SCAN, PBEsol, RPBE and PBEsol+SOC, at 450 eV, with the datasets Si and Ta_pv, about 11 Å of vacuum and no dipole correction. The structure is r²SCAN's, and in PBEsol and RPBE it's scaled evenly to that method's own bulk volume, without being relaxed again. PBEsol+SOC adds spin–orbit coupling to PBEsol's converged potential from a run with no spin, without further self-consistency. The self-consistent run, which gives the work function, has a Gaussian smearing of 0.06 eV, and k-points that span 60 Å or more. In its fixed potential we took the bands and their slopes at 39 k-points in r²SCAN, on a mesh that is 3 times as fine near the Fermi level. Our own script then continued each level linearly across its cell of that mesh, found the chemical potential at 300 K, and averaged the number of open channels over the electrons' energies. The bulk's values are calculated likewise, along the same direction. The nominal diameter and cross-section are those of a cylinder that holds the conductor's atoms at the bulk's mean volume for an atom. The excess energy is at 0 K, over as much of the bulk crystal as its atoms make. 1 fΩ m² is 10⁻¹⁵ Ω m², and one quantum is 77.5 µS.", "structure_found_by": "Of the round cuts of about this diameter through the crystal, we took the one that breaks the fewest bonds for its girth and keeps near the formula, by a count of bonds and not by DFT. It keeps r²SCAN's bulk lattice along its axis, in the shortest repeat. PBEsol relaxed all its atoms, both as cut and from a shaken start with no symmetry. The shaken one ended no lower, to within 8 meV, so r²SCAN then relaxed the other. Longer repeats and other packings weren't searched, so it needn't be the lowest form, and a real wire might reconstruct or break up. r²SCAN's relaxation has 0.1 eV of smearing, and k-points that span 80 Å or more. With those it also tried a start with parallel moments and one with mixed signs. The cell is 0.063 eV lower with moments, so it was relaxed again with them, and the other methods start from those. Each method's final run also started from larger moments, whose state is taken, with no further relaxation, if it's over 3 meV lower. r²SCAN was also searched again with its final run's settings, from parallel and mixed moments, and the lowest settled state is taken if it's over 3 meV lower, in that method alone and with no further relaxation. Another magnetic order may be lower still.", "tests": "Our sums gave free electrons' exact conductance within 1% in one, two and three dimensions, but they can miscount at a node or a small gap, usually upwards, unless the mesh there is very fine. Several metals' bulk conductances are within about 1% of those that a second code, our DFT code, gave by another method, and CoSi's and CuAl2's within 3%. A finer mesh moved most tested bulks' by at most about 1%. In six wires, of Cu, Ru, Mo, NiAl, CoSi and NbAs, a cutoff of 600 eV, 5 Å more vacuum or denser k-points in the self-consistent run moved r²SCAN's conductance by at most 1.3%, its excess energy by 0.2% and its work function by 0.09 eV (2%). Two other settings matter more. ", "lab_check": "The conductance hasn't been checked against measurements. The work functions missed our check, on 24 clean faces of ten elements, in films of 1.5 nm or more, against Derry, Kern and Worth's recommended values (as arXiv:1902.07811 quotes them). On average r²SCAN's were 0.28 eV (5.9%) off, PBEsol's 0.20 eV (4.2%) and RPBE's 0.41 eV (8.7%), mostly too low, where our mark was 5%. Their changes between faces were 38 to 43% off, against a mark of 35%, though about 89% had the right sign.", "doubts": ["Some of these results are doubtful; see the notes after them."], "results": {"r²SCAN": {"ballistic_conductance_along": {"[001]": {"in_quanta_of_2e2_over_h": 1.96, "per_area_of_the_cross_section_per_fOhm_m2": 0.2, "the_bulk's_per_fOhm_m2": 0.518, "over_the_bulk's": 0.385, "quanta_with_the_chemical_potential_shifted_by_eV": {"-0.2": 3.25, "-0.1": 2.38, "+0.1": 2.58, "+0.2": 2.71}, "percent_in_the_up_spin": 57, "conductivity_over_the_bulk's_if_all_states_had_one_lifetime": 0.189}}, "density_of_states_at_the_chemical_potential_per_eV_and_atom_of_the_conductor": 0.493, "the_bulk's_density_of_states": 0.48, "work_function_eV": 3.86, "excess_energy_eV_per_atom": 1.238, "excess_energy_per_nominal_surface_J_m2": 3.04, "moments_in_the_atoms'_spheres_muB": {"least": -0.03, "most": 0.41, "sum": 1.28}}, "PBEsol": {"lengths_scaled_by": 0.9956, "ballistic_conductance_along": {"[001]": {"in_quanta_of_2e2_over_h": 2.99, "per_area_of_the_cross_section_per_fOhm_m2": 0.307, "the_bulk's_per_fOhm_m2": 0.501, "over_the_bulk's": 0.612, "quanta_with_the_chemical_potential_shifted_by_eV": {"-0.2": 2.65, "-0.1": 1.77, "+0.1": 2.7, "+0.2": 2.54}, "percent_in_the_up_spin": 53, "conductivity_over_the_bulk's_if_all_states_had_one_lifetime": 0.17}}, "density_of_states_at_the_chemical_potential_per_eV_and_atom_of_the_conductor": 1.05, "the_bulk's_density_of_states": 0.499, "work_function_eV": 3.94, "excess_energy_eV_per_atom": 1.258, "excess_energy_per_nominal_surface_J_m2": 3.12, "moments_in_the_atoms'_spheres_muB": {"least": 0.0, "most": 0.09, "sum": 0.25}, "another_state_of_the_spins": {"from": "larger starting moments", "moments_muB": {"least": 0.0, "most": 0.15, "sum": 0.79}}}, "RPBE": {"lengths_scaled_by": 1.009, "ballistic_conductance_along": {"[001]": {"in_quanta_of_2e2_over_h": 2.29, "per_area_of_the_cross_section_per_fOhm_m2": 0.229, "the_bulk's_per_fOhm_m2": 0.497, "over_the_bulk's": 0.462, "quanta_with_the_chemical_potential_shifted_by_eV": {"-0.2": 3.04, "-0.1": 2.71, "+0.1": 2.94, "+0.2": 2.81}, "percent_in_the_up_spin": 64, "conductivity_over_the_bulk's_if_all_states_had_one_lifetime": 0.185}}, "density_of_states_at_the_chemical_potential_per_eV_and_atom_of_the_conductor": 0.685, "the_bulk's_density_of_states": 0.529, "work_function_eV": 3.75, "excess_energy_eV_per_atom": 1.101, "excess_energy_per_nominal_surface_J_m2": 2.66, "moments_in_the_atoms'_spheres_muB": {"least": -0.01, "most": 0.26, "sum": 1.11}}, "PBEsol+SOC": {"lengths_scaled_by": 0.9956, "ballistic_conductance_along": {"[001]": {"in_quanta_of_2e2_over_h": 2.94, "per_area_of_the_cross_section_per_fOhm_m2": 0.302, "the_bulk's_per_fOhm_m2": 0.324, "over_the_bulk's": 0.93, "quanta_with_the_chemical_potential_shifted_by_eV": {"-0.2": 2.64, "-0.1": 1.61, "+0.1": 2.17, "+0.2": 1.99}, "conductivity_over_the_bulk's_if_all_states_had_one_lifetime": 0.252}}, "density_of_states_at_the_chemical_potential_per_eV_and_atom_of_the_conductor": 1.11, "the_bulk's_density_of_states": 0.335}}, "agreement_on_the_conductance_per_area": {"[001]": {"range_across_methods_as_percent_of_their_mean": 41, "it_is": "below the bulk's in every method"}}, "inside_the_wire": {"about": "In r²SCAN. The shares of the conductance along [001] weigh each state by its projections on the atoms' spheres, which favour d orbitals.", "a_bond_joins_atoms_of_the_ideal_cut_within_A": 3.16, "percent_of_the_bulk's_bonds_lost": 24, "mean_change_in_a_bond's_length_percent": -0.9, "widest_distance_across_between_nuclei_A": 8.6, "percent_of_atoms_that_lost_a_bond": 71, "percent_of_the_conductance_on_those": 80}, "structure_in_r²SCAN": {"repeat_A": [[5.0566, 0.0, 0.0]], "currents'_directions": {"[001]": [1.0, 0.0, 0.0]}, "atoms_A": [["Ta", 0.0, 4.888, 9.612], ["Ta", 2.528, 6.306, 8.08], ["Si", 3.803, 4.167, 7.422], ["Si", 1.254, 4.167, 7.422], ["Ta", 2.528, 3.372, 9.551], ["Ta", 2.528, 6.169, 10.85], ["Ta", 0.0, 6.274, 6.384], ["Ta", 0.0, 7.649, 9.357], ["Ta", 0.0, 2.001, 8.086], ["Si", 1.264, 3.986, 11.866], ["Si", 3.793, 3.986, 11.866], ["Ta", 0.0, 1.943, 10.673], ["Ta", 2.528, 4.711, 5.284], ["Ta", 2.528, 2.09, 6.649], ["Si", 1.309, 8.488, 7.185], ["Si", 3.748, 8.488, 7.185], ["Ta", 0.0, 3.22, 5.434], ["Ta", 0.0, 6.271, 12.134], ["Ta", 2.528, 0.746, 9.31], ["Ta", 2.528, 8.907, 9.457], ["Ta", 2.528, 7.281, 5.278], ["Si", 3.791, 8.4, 11.593], ["Si", 1.265, 8.4, 11.593], ["Ta", 2.528, 1.691, 11.811]], "their_moments_muB": [-0.01, 0.03, 0.0, 0.0, -0.02, 0.05, -0.02, 0.02, 0.05, 0.0, 0.0, 0.01, 0.42, 0.01, 0.0, 0.0, 0.18, 0.05, 0.01, -0.01, 0.29, 0.0, 0.0, 0.23]}, "notes_on_the_results": {"doubts": ["An atom moved by 0.6 Å from the ideal cut, so this has partly rebuilt itself, and may no longer have the named faces or the crystal's packing.", "It has moments in r²SCAN, unlike the bulk in these runs. r²SCAN tends to overestimate a metal's moments, so they may be too large or spurious.", "The methods differ by over half on the largest moment, which is part of their spread.", "PBEsol's state has some spin, which PBEsol+SOC leaves out, so their difference needn't have the size, or even the sign, of spin–orbit coupling's own effect.", "In PBEsol two starts ended in different states of the spins. "]}, "run_times": ["r²SCAN relaxation of a bulk crystal, in VASP, 2 runs (6 atoms): 117 to 229 s each on 16 vCPUs (AMD EPYC, Intel Xeon).", "r²SCAN bands of a bulk crystal, in VASP (6 atoms): 368 s on 32 vCPUs (Intel Xeon).", "PBEsol relaxation of a bulk crystal, in VASP, 2 runs (6 atoms): 30 to 175 s each on 16 vCPUs (Intel Xeon).", "PBEsol bands of a bulk crystal, in VASP (6 atoms): 208 s on 32 vCPUs (Intel Xeon).", "RPBE relaxation of a bulk crystal, in VASP, 2 runs (6 atoms): 35 to 297 s each on 16 vCPUs (AMD EPYC, Intel Xeon).", "RPBE bands of a bulk crystal, in VASP (6 atoms): 155 s on 32 vCPUs (AMD EPYC).", "PBEsol bands with spin–orbit coupling of a bulk crystal, in VASP (6 atoms): 788 s on 32 vCPUs (Intel Xeon).", "PBEsol relaxation of a wire, in VASP, 2 runs (24 atoms): 596 to 601 s each on 32 vCPUs (AMD EPYC).", "r²SCAN relaxation of a wire, in VASP, 2 runs (24 atoms): 921 to 1,059 s each on 32 vCPUs (AMD EPYC, Intel Xeon).", "r²SCAN single point of a wire, in VASP, 5 runs (24 atoms): 680 to 1,456 s each on 32 vCPUs (AMD EPYC, Intel Xeon).", "r²SCAN relaxation of a wire, in VASP, which ended unfinished (24 atoms): 5,500 s on 32 vCPUs (Intel Xeon).", "r²SCAN bands of a wire, in VASP (24 atoms): 4,687 s on 32 vCPUs (AMD EPYC).", "r²SCAN single point of a bulk crystal, in VASP (6 atoms): 309 s on 16 vCPUs (Intel Xeon).", "PBEsol bands of a wire, in VASP (24 atoms): 1,605 s on 32 vCPUs (Intel Xeon).", "PBEsol single point of a wire, in VASP (24 atoms): 535 s on 32 vCPUs (AMD EPYC).", "PBEsol single point of a bulk crystal, in VASP (6 atoms): 86 s on 16 vCPUs (AMD EPYC).", "RPBE bands of a wire, in VASP (24 atoms): 4,059 s on 32 vCPUs (Intel Xeon).", "RPBE single point of a wire, in VASP (24 atoms): 331 s on 32 vCPUs (AMD EPYC).", "RPBE single point of a bulk crystal, in VASP (6 atoms): 67 s on 16 vCPUs (AMD EPYC).", "PBEsol bands with spin–orbit coupling of a wire, in VASP (24 atoms): 4,371 s on 32 vCPUs (AMD EPYC)."]}